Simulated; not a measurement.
{"formula": "AgGeBO4", "space_group": "I-4", "property": "Raman spectrum", "method": {"name": "harmonic modes at Γ, from force constants, Born charges and Raman tensors by perturbation theory in r²SCAN, with Placzek's formula for a powder's areas at 532 nm and 300 K, off resonance", "program": "The DFT code, with our own scripts for the modes, their symmetries and their areas", "known_error": "In our tests on 40 insulators, half of 110 measured Raman lines were met within 1.4%, and nine in ten within 7%; the line of largest area was the one that is measured strongest in 8 of 10 crystals (whose spectra we took from memory), and no efficiency was set against a measured one."}, "notes": ["Strongest means of largest area. Widths aren't calculated, and a narrow line may stand taller.", "Only a few kinds of bond are examined in naming a mode's motion, so it may also stretch others.", "Stability away from Γ wasn't calculated.", "The remaining notes are on the crystal's structure and ground state.", "r²SCAN puts Cu's and Ag's filled d levels too high, so such a compound's gap is typically 0.8 to 1.5 eV too narrow, and can close."], "caution": "Some of these results are doubtful; see the notes after them.", "structure": {"cell": {"a": 4.872, "c": 7.034}, "sites": [["Ag", "2a", 0, 0, 0], ["Ge", "2b", 0, 0, 0.5], ["B", "2c", 0, 0.5, 0.25], ["O", "8g", 0.1214, 0.2767, 0.3646]], "relaxed_in": "r²SCAN", "starting_structure": "a calculated one from the Open Quantum Materials Database"}, "values": {"lines_allowed_by_symmetry": 13, "strongest_line_cm-1": 440, "strongest_line_percent_of_area": 47, "strongest_line_efficiency_1e-9_per_cm_per_sr": 220, "total_efficiency_1e-9_per_cm_per_sr": 470, "lines": [{"frequency_cm-1": 102, "symmetry": "B", "area_percent_of_strongest": 3, "kinetic_energy_and_motion": "Ag 57%, Ge 25%, O 16%"}, {"frequency_cm-1": 110, "symmetry": "E", "area_percent_of_strongest": 1, "kinetic_energy_and_motion": "O 47%, Ag 40%"}, {"frequency_cm-1": 208, "symmetry": "E", "area_percent_of_strongest": 7, "kinetic_energy_and_motion": "O 61%, Ge 21%, Ag 17%; turns BO₄ groups"}, {"frequency_cm-1": 349, "symmetry": "B", "area_percent_of_strongest": 3, "kinetic_energy_and_motion": "O 65%, Ge 35%"}, {"frequency_cm-1": 367, "symmetry": "A", "area_percent_of_strongest": 12, "kinetic_energy_and_motion": "O 100%; bends BO₄ groups"}, {"frequency_cm-1": 440, "symmetry": "A", "area_percent_of_strongest": 100, "kinetic_energy_and_motion": "O 100%; turns BO₄ groups"}, {"frequency_cm-1": 443, "symmetry": "E", "area_percent_of_strongest": 1, "kinetic_energy_and_motion": "O 63%, Ge 31%"}, {"frequency_cm-1": 522, "symmetry": "B", "area_percent_of_strongest": 7, "kinetic_energy_and_motion": "O 98%; bends BO₄ groups"}, {"frequency_cm-1": 726, "symmetry": "B", "area_percent_of_strongest": 9, "kinetic_energy_and_motion": "O 50%, B 38%; bends BO₄ groups"}, {"frequency_cm-1": 765, "symmetry": "E", "area_percent_of_strongest": 16, "kinetic_energy_and_motion": "O 57%, B 33%; bends BO₄ groups"}, {"frequency_cm-1": 865, "symmetry": "B", "area_percent_of_strongest": "<1", "kinetic_energy_and_motion": "B 53%, O 46%; stretches B–O antisymmetrically"}, {"frequency_cm-1": 888, "symmetry": "E", "area_percent_of_strongest": 2, "kinetic_energy_and_motion": "B 53%, O 46%; stretches B–O antisymmetrically"}, {"frequency_cm-1": 960, "symmetry": "A", "area_percent_of_strongest": 48, "kinetic_energy_and_motion": "O 100%; stretches B–O symmetrically"}], "optical_modes_by_where_symmetry_allows_them": {"Raman": "3A", "Raman and infrared": "5B + 5E"}, "mean_electronic_permittivity": 3.33}, "ground_state": {"method": "r²SCAN", "program": "dft", "energy_above_hull_meV_per_atom": 47, "magnetic_order": "none"}, "notes_on_the_results": {"notes": ["In the vibration at 440 cm⁻¹, with the largest move of an atom taken as 0.1 Å, the first-order changes of length include +0.03 Å for B–O (1.48 Å long), +0.04 Å for Ge–O (1.75 Å long) and −0.10 Å for Ag–O (2.34 Å long).", "With a least direct gap of only 2.73 eV in r²SCAN, the Raman strengths are rough, and in our test a gap of 1.2 eV gave ZnO the wrong strongest line. They grow fast as a gap narrows, so any error in the gap shows in them, and a laser of 2.33 eV that is near the real gap, or above it, gives other strengths, by resonance.", "Polar modes are given at their transverse frequencies, with only the Raman area that is scattered within about 15 cm⁻¹ of those. Their longitudinal and oblique waves scatter at other frequencies, up to 1037 cm⁻¹, and are left out of the lines, the total and the shares."]}, "run_times": {"this_property": ["r²SCAN DFPT Γ-point phonons, permittivity and Born charges with their ground state (7 atoms, 6×6×6 k-mesh, further k-points of its own for the field's response): 24 s on 16 vCPUs (Intel Xeon).", "r²SCAN DFPT Raman tensors and χ⁽²⁾ with their ground state (7 atoms, 5×5×5 k-mesh, further k-points of its own for the field's response): 27 s on 16 vCPUs (AMD EPYC).", "Together these used 14 vCPU-minutes."]}}